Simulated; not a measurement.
{"formula": "K2AlF5", "space_group": "P4/mmm", "property": "phonon spectrum", "method": {"name": "harmonic phonons by finite displacements in r²SCAN", "program": "The DFT code for the forces and phonopy 4.13 for the interpolation, with our own scripts for the force constants and sums", "known_error": "In our tests of r²SCAN on insulators without moments, the highest optical frequency at Γ, without any longitudinal shift, was typically 1.3% from the measured one (91 crystals) and the entropy at 298 K 1.2% (62), with nine in ten within about 6 and 4%, but one soft polar mode was 30% too low."}, "notes": ["The force constants are from frozen waves at 16 distinct wavevectors, on a superlattice that is at least 22 Å across.", "The LO–TO splitting is from Born charges and ε∞ found by perturbation theory with r²SCAN.", "The optical frequencies at Γ are without the shift of the longitudinal modes.", "The sums over the modes are given whether or not the crystal survives to each temperature, and leave out anharmonicity and thermal expansion.", "An instability between the calculated wavevectors could be missed, as could a weak one to a uniform strain.", "The Debye temperature is that of a Debye spectrum with the same mean frequency, and can lie far from the usual one, which rests on the sound waves.", "The dispersion's lines are in the reciprocal axes of the conventional cell, and run from Γ up to the wave that doubles the primitive cell. A point with * is interpolated, which is least sure for the lowest branches, and can make a real mode imaginary. At ζ = 0 the longitudinal modes have their shift for that direction.", "The remaining notes are on the crystal's structure and ground state.", "A real form can lie above another if it is made at high pressure or temperature. DFT can also misrank two forms, as r²SCAN puts rutile above anatase, and hcp Co above bcc.", "The gap of a halide in r²SCAN is typically 25 to 35% too narrow, by our tests."], "caution": "The crystal's structure or ground state is in some doubt; see the notes after the results.", "structure": {"cell": {"a": 5.901, "c": 3.69}, "sites": [["K", "2e", 0, 0.5, 0.5], ["Al", "1a", 0, 0, 0], ["F", "1b", 0, 0, 0.5], ["F", "4j", 0.2142, 0.2142, 0]], "relaxed_in": "r²SCAN", "starting_structure": "a measured one from the Crystallography Open Database"}, "values": {"has_imaginary_modes": false, "highest_frequency_cm-1": 703, "optical_frequencies_at_gamma_cm-1": [99, 99, 101, 103, 134, 159, 159, 194, 225, 225, 237, 237, 343, 360, 388, 388, 401, 526, 579, 638, 638], "highest_longitudinal_frequency_at_gamma_cm-1": 702, "frequencies_at_zone_boundary_cm-1": {"M": [34, 84, 100, 100, 113, 113, 126, 129, 134, 187, 198, 224, 224, 241, 241, 335, 343, 404, 404, 439, 523, 579, 662, 662], "X": [40, 48, 77, 78, 100, 121, 124, 139, 159, 175, 196, 223, 225, 236, 243, 343, 358, 387, 406, 413, 525, 579, 629, 702], "A": [51, 75, 75, 100, 121, 129, 129, 131, 138, 170, 170, 211, 233, 336, 344, 344, 355, 355, 423, 426, 554, 604, 631, 631], "Z": [54, 54, 77, 77, 98, 141, 141, 144, 144, 144, 175, 209, 252, 337, 337, 342, 353, 353, 398, 442, 565, 605, 629, 629], "R": [59, 74, 78, 81, 110, 132, 135, 139, 142, 157, 171, 209, 241, 337, 339, 345, 351, 356, 408, 432, 559, 605, 622, 644]}, "dispersion_cm-1": {"(ζ, 0, 0)": {"ζ = 0": [0, 0, 0, 99, 101, 103, 106, 134, 159, 194, 204, 225, 225, 237, 248, 343, 360, 388, 401, 401, 526, 579, 638, 702], "ζ = 1/8*": [13, 16, 32, 94, 101, 108, 108, 133, 159, 194, 201, 224, 224, 237, 247, 343, 360, 388, 402, 403, 526, 579, 637, 702], "ζ = 1/4*": [26, 31, 58, 87, 101, 114, 116, 130, 159, 194, 195, 224, 224, 237, 245, 344, 359, 388, 404, 407, 525, 579, 634, 703], "ζ = 3/8*": [36, 43, 73, 80, 100, 119, 126, 130, 159, 183, 196, 223, 225, 236, 243, 343, 358, 387, 405, 411, 525, 579, 631, 703], "ζ = 1/2": [40, 48, 77, 78, 100, 121, 124, 139, 159, 175, 196, 223, 225, 236, 243, 343, 358, 387, 406, 413, 525, 579, 629, 702]}, "(ζ, ζ, 0)": {"ζ = 0": [0, 0, 0, 99, 101, 103, 106, 134, 159, 194, 204, 225, 225, 237, 248, 343, 360, 388, 401, 401, 526, 579, 638, 702], "ζ = 1/8*": [23, 29, 38, 92, 101, 110, 111, 131, 157, 194, 201, 224, 225, 238, 247, 343, 355, 392, 401, 407, 526, 579, 642, 697], "ζ = 1/4": [47, 48, 72, 89, 101, 119, 121, 123, 150, 196, 196, 224, 224, 239, 245, 343, 346, 398, 402, 417, 525, 579, 649, 686], "ζ = 3/8*": [42, 70, 98, 100, 102, 111, 126, 128, 141, 190, 197, 224, 224, 240, 242, 338, 343, 402, 403, 432, 524, 579, 658, 671], "ζ = 1/2": [34, 84, 100, 100, 113, 113, 126, 129, 134, 187, 198, 224, 224, 241, 241, 335, 343, 404, 404, 439, 523, 579, 662, 662]}, "(0, 0, ζ)": {"ζ = 0": [0, 0, 0, 99, 99, 101, 103, 159, 159, 177, 194, 225, 225, 237, 237, 360, 388, 388, 401, 429, 526, 636, 638, 638], "ζ = 1/8*": [26, 26, 73, 97, 97, 102, 109, 152, 152, 194, 196, 199, 199, 265, 265, 357, 385, 385, 401, 439, 515, 637, 637, 640], "ζ = 1/4": [49, 49, 92, 92, 101, 125, 127, 135, 135, 178, 178, 202, 226, 295, 295, 351, 377, 377, 400, 459, 501, 633, 633, 639], "ζ = 3/8*": [56, 56, 82, 82, 99, 129, 129, 139, 160, 160, 162, 207, 247, 321, 321, 344, 365, 365, 399, 451, 533, 624, 630, 630], "ζ = 1/2": [54, 54, 77, 77, 98, 141, 141, 144, 144, 144, 175, 209, 252, 337, 337, 342, 353, 353, 398, 442, 565, 605, 629, 629]}}, "density_of_states": {"bin_width_cm-1": 40, "percent_of_modes": [1, 10, 11, 16, 9, 7, 3, 3, 8, 7, 7, 2, 2, 1, 1, 7, 3, 1]}, "mean_frequency_cm-1": 277, "mean_frequency_by_element_cm-1": {"K": 121, "Al": 470, "F": 301}, "debye_temperature_of_the_mean_frequency_K": 532, "widest_gap_cm-1": 14, "branch_groups": [{"branches": 20, "range_cm-1": [0, 460], "kinetic_energy_percent": {"F": 64, "K": 30}}, {"branches": 1, "range_cm-1": [467, 565], "kinetic_energy_percent": {"F": 65, "Al": 35}}, {"branches": 3, "range_cm-1": [579, 703], "kinetic_energy_percent": {"F": 52, "Al": 47}}], "zero_point_energy_meV_per_atom": 51.5, "vibrational_free_energy_meV_per_atom": {"50 K": 51, "100 K": 48, "200 K": 34, "298 K": 11, "600 K": -98, "1000 K": -300}, "vibrational_entropy_J_per_K_mol_atoms": {"50 K": 2.8, "100 K": 8.5, "200 K": 18.5, "298 K": 26.3, "600 K": 42.0, "1000 K": 54.4}, "isochoric_heat_capacity_J_per_K_mol_atoms": {"50 K": 5.4, "100 K": 11.2, "200 K": 17.8, "298 K": 20.8, "600 K": 23.7, "1000 K": 24.5}, "isochoric_specific_heat_at_298_K_J_per_g_K": 0.832, "mean_on_site_force_constant_N_per_m": {"K": 39, "Al": 416, "F": 133}, "rms_displacement_along_one_axis_at_298_K_Å": {"K": 0.149, "Al": 0.097, "F": 0.138}, "rms_displacement_along_one_axis_at_0_K_Å": {"K": 0.065, "Al": 0.047, "F": 0.068}, "rms_displacement_by_axis_at_298_K_Å": {"K": {"c": 0.123, "perpendicular to c": 0.16}, "Al": {"c": 0.08, "perpendicular to c": 0.105}, "F": {"c": 0.135, "perpendicular to c": 0.139}}}, "ground_state": {"method": "r²SCAN", "program": "dft", "energy_above_hull_meV_per_atom": 10, "magnetic_order": "none"}, "notes_on_the_results": {"notes": ["The zone's boundary is listed only where a wave doubles the cell. The softest mode there has 81% of its kinetic energy on K and 19% on F, and moves the atoms mostly perpendicular to c. K moves furthest.", "The remaining notes are on the crystal's structure and ground state.", "The crystal lies 10 meV per atom above another structure of this formula, one built by analogy with a form of K₂FeF₅, in space group Pnma."]}, "run_times": {"this_property": ["r²SCAN single point, 53 runs: from 7 s (8 atoms, 64 k-points) to 35 s (32 atoms, 16 k-points) on 4 vCPUs (AMD EPYC), summing to 18 min.", "r²SCAN single point, 29 runs (64 atoms, 8 k-points): 12 to 24 s each on 16 vCPUs (AMD EPYC), summing to 8.3 min.", "r²SCAN DFPT permittivity and Born charges with their ground state (8 atoms, 72 k-points, further k-points of its own for the field's response): 13 s on 4 vCPUs (AMD EPYC).", "phonopy, phonon spectrum and thermal properties from given force constants (8 atoms): 2 s on 4 vCPUs (Intel Xeon).", "phonopy, phonon density of states from given force constants (8 atoms): 2 s on 4 vCPUs (Intel Xeon).", "phonopy, phonon dispersion from given force constants (8 atoms): 2 s on 4 vCPUs (Intel Xeon).", "Together these used 3.4 vCPU-hours."]}}